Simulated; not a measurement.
{"formula": "K2PO3F", "space_group": "Pnma", "property": "surface energy and band edges", "of": {"face": "(0 0 1)", "termination": "K, with 2 O at 0.54 Å beneath it as cut"}, "method": {"name": "r²SCAN on a slab, with HSE06 for the band edges that are marked so", "program": "dft", "known_error": "In our tests on ten faces, ionisation energies were on average 0.4 eV off in HSE06 and 0.8 in r²SCAN, and up to 1.1 and 1.7 too low (MgO), and seven faces' affinities 0.3 and 0.4 eV off on average, and up to 0.9 and 1.2; the surface energy is untested."}, "notes": ["The band edges are the crystal's own, and leave out the face's states in the gap.", "The cut breaks 22.3 K–O (2.67 to 2.99 Å) bonds per nm², for the two new faces together.", "The slab is bare and stoichiometric. A learned potential (PET-OMat) chose its cut and starting positions, from which r²SCAN relaxed it, with its middle held. A reconstruction may have been missed.", "The remaining notes are on the crystal's structure and ground state.", "The gap in r²SCAN is typically 20 to 30% too narrow, by our tests."], "values": {"surface_energy_J_per_m2": 0.4, "ionisation_energy_eV": 5.24, "electron_affinity_eV": -0.1, "ionisation_energy_hse06_eV": 6.08, "electron_affinity_hse06_eV": -0.33, "filled_surface_states_above_valence_top_eV": 0.19, "tensile_surface_stress_averaged_over_directions_N_per_m": 0.2, "outer_atoms_move_out_from_slab_middle_A": {"K": -0.12}}, "structure": {"cell": {"a": 7.554, "b": 5.935, "c": 10.075}, "sites": [["K", "4c", 0.0121, 0.25, 0.2196], ["K", "4c", 0.1724, 0.25, 0.5734], ["P", "4c", 0.2366, 0.25, 0.9118], ["O", "4c", 0.3205, 0.25, 0.048], ["O", "8d", 0.2381, 0.5356, 0.334], ["F", "4c", 0.0232, 0.25, 0.9443]], "relaxed_in": "r²SCAN", "starting_structure": "a calculated one from the Materials Project", "slab": {"atoms": 84, "thickness_A": 30.2, "surface_cell": {"a": 5.94, "b": 7.55, "gamma": 90.0}}}, "ground_state": {"method": "r²SCAN", "program": "dft", "energy_above_hull_meV_per_atom": 0, "magnetic_order": "none"}, "notes_on_the_results": {"notes": ["Another cut of this face gives 0.44 J/m²."]}, "run_times": {"this_property": ["The learned potential PET-OMat, first guess at the structure, which DFT may not use (28 atoms): 10 s on 4 vCPUs (AMD EPYC).", "The learned potential PET-OMat, screening and relaxations of candidate slabs, 4 runs (at most 128 atoms): from 2.9 min (1 face) to 16 min (13 faces) on 16 vCPUs, summing to 30 min.", "r²SCAN relaxation in a fixed cell, 10 runs (cell with vacuum): from 24 s (56 atoms, 6 k-points, 7 steps) to 70 s (84 atoms, 9 k-points, 6 steps) on 16 vCPUs, summing to 7.3 min.", "r²SCAN single point, 12 runs (cell with vacuum): from 19 s (56 atoms, 6 k-points) to 52 s (84 atoms, 8 k-points) on 16 vCPUs, summing to 6.5 min.", "r²SCAN single point, 6 runs: from 27 s (28 atoms, 36 k-points) to 57 s (56 atoms, 6 k-points, cell with vacuum) on 4 vCPUs (Intel Xeon), summing to 3.8 min.", "r²SCAN single point with band energies, 5 runs (84 atoms, cell with vacuum): from 59 s (8 k-points, bands at 18 k-points) to 2.4 min (12 k-points, bands at 22 k-points) on 16 vCPUs (Intel Xeon), summing to 8.2 min.", "r²SCAN single point with band energies (28 atoms, 18 k-points, bands at 1 k-point): 16 s on 4 vCPUs (Intel Xeon).", "HSE06 single point, 6 runs: from 20 s (28 atoms, 18 k-points) to 2.5 min (56 atoms, 6 k-points, cell with vacuum) on 16 vCPUs (Intel Xeon), summing to 7.8 min.", "Together these used 16 vCPU-hours.", "These runs were for 5 cuts of its faces together."]}}